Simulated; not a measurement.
{"molecule": "Ta(NEt2)2", "what": "The cross section and rate for the ionisation of bis(diethylamido)tantalum by electrons, with its polarisability, in the gas", "formula": "C8H20N2Ta", "ligands": {"NEt2": "diethylamido"}, "about": "Each species is calculated as one molecule in vacuum, in its lowest form found. Molecules are chosen to fill series, and some have never been made.", "series": ["The ions of M(NEt2)2, in the gas", "The ions of TaX2, in the gas", "The ions of Ta(NEt2)ₙ, in the gas"], "method": {"structure": "The lowest form found of the neutral, a doublet, from starts that the learned potential OrbMol-v2 proposed. It was relaxed in ωB97X-D3(BJ), in PySCF.", "cross_section": "The binary-encounter-Bethe (BEB) model of Kim and Rudd (Phys. Rev. A 50, 3954), a formula with no fitted constant, on the binding and kinetic energies of Hartree–Fock orbitals from PySCF 2.15.1. Those are in def2-TZVP. The level with the largest share (73%) of the orbital that ωB97X-D3(BJ)'s ion lacks is moved to ωB97M-V's vertical ionisation energy, as is any that lies above that, and the others keep Hartree–Fock's energies, which are often too deep. The rates depend strongly on those levels, so they're rougher than the peak. It's the total over all the ions that a collision gives, but leaves out excitation followed by autoionisation. Orbitals of like energies are listed together. Atoms beyond Ne have that basis uncontracted, and SBKJC core potentials, after Huo and Kim (Chem. Phys. Lett. 319, 576). Ionisation from those cores is left out.", "on_G₀W₀'s_levels": "The same sum, on ωB97X-D3(BJ)'s orbitals in that basis, with their binding energies from PySCF's G₀W₀ (density-fitted, by analytic continuation), and with no level moved. Each estimates a band of the photoelectron spectrum, without spin–orbit coupling, though beyond about 20 eV a real band often breaks up into satellites. Levels that DFT puts deeper than 40 eV only keep DFT's energies, and are marked so. A level's make-up is Löwdin's, in the free atoms' orbitals. Each spin has levels of its own, which only roughly stand for the ion's multiplets.", "dipole_and_polarisability": "ωB97M-V without its VV10 term, in PySCF, with all electrons in x2c-TZVPPall and diffuse functions. The polarisability is the electronic part alone, from the dipole in small static fields."}, "checks_against_measurements": ["On 1 measured peak cross section of a transition metal's compound, BEB on Hartree–Fock's levels is off by 0.30 Å² (2.0%), but that is too few to judge. BEB on G₀W₀'s levels is off by 9.7%.", "The rates, and the cross sections away from the peak, aren't checked.", "On 23 measured first photoelectron bands of transition metals' compounds (mostly closed shells), G₀W₀ is off by a mean of 0.25 eV (2.6%) and at most 0.7 eV, which passes the limit of 5% that was set beforehand. Their deeper levels aren't checked.", "On 16 measured polarisabilities (of hydrides, halides, three metallocenes and OsO4), ωB97M-V is off by a mean of 0.31 Å³ (3.6%), which passes the limit of 6% that was set beforehand, as do its trends. It had no case like this one, so this counts as unchecked."], "vertical_ionisation_energy_eV": {"ωB97M-V": 5.71, "PBE0-D3(BJ)": 5.42, "r²SCAN-D4": 5.37, "B2GP-PLYP-D3(BJ)": 5.54}, "Hartree–Fock_orbitals_[binding_eV,kinetic_eV,electrons]": [[6.1, 21.2, 1, "moved to the ionisation energy"], [7.1, 23.6, 1], [7.6, 39.9, 1], [9.2, 40.6, 1], [9.4, 41.5, 1], [9.9, 40.0, 2], [12.0, 40.1, 2], [12.3, 41.8, 2], [13.2, 32.6, 4], [13.6, 32.1, 4], [14.0, 29.5, 4], [14.4, 30.3, 4], [14.7, 29.6, 2], [15.4, 31.4, 4], [15.7, 29.8, 4], [17.0, 28.1, 4], [17.5, 27.3, 4], [18.0, 27.2, 2], [21.1, 37.2, 4], [23.4, 35.3, 4], [26.1, 39.2, 4], [28.0, 36.4, 4], [32.2, 46.0, 4], [46.9, 46.9, 2], [48.5, 45.8, 3], [49.4, 45.5, 1], [86.9, 35.8, 2], [305.8, 435.9, 16], [422.6, 601.9, 4]], "BEB_cross_section_Å²": {"8 eV": 0.958, "10 eV": 2.18, "12 eV": 3.6, "15 eV": 6.34, "20 eV": 12.8, "30 eV": 22.3, "50 eV": 29.9, "70 eV": 31.5, "100 eV": 30.4, "200 eV": 24.0, "500 eV": 14.0, "1000 eV": 8.48}, "its_peak": {"eV": 72, "Å²": 31.5}, "BEB_rate_coefficient_for_Maxwellian_electrons_m³_per_s": {"kT = 2 eV": {"value": 2.7e-15, "with_the_methods'_highest_and_lowest_ionisation_energies": [2.7e-15, 3.2e-15]}, "kT = 3 eV": {"value": 1.2e-14, "with_the_methods'_highest_and_lowest_ionisation_energies": [1.2e-14, 1.4e-14]}, "kT = 5 eV": {"value": 5.6e-14, "with_the_methods'_highest_and_lowest_ionisation_energies": [5.6e-14, 5.8e-14]}, "kT = 10 eV": {"value": 2.4e-13, "with_the_methods'_highest_and_lowest_ionisation_energies": [2.4e-13, 2.4e-13]}}, "on_G₀W₀'s_levels": {"G₀W₀_levels_[binding_eV,kinetic_eV,electrons,make-up]": [[5.5, 21.0, 1, "54% Ta 6s, 40% Ta 5d"], [5.8, 33.9, 1, "86% Ta 5d"], [6.1, 26.9, 1, "51% Ta 5d, 40% Ta 6s"], [8.3, 42.2, 2, "70% N 2p"], [8.9, 40.8, 2, "54% N 2p, 20% Ta 5d"], [11.0, 41.1, 2, "34% C 2p, 30% N 2p"], [11.1, 43.2, 2, "36% N 2p, 27% C 2p"], [12.3, 32.9, 4, "51% C 2p, 39% H 1s"], [12.7, 33.0, 4, "56% C 2p, 32% H 1s"], [13.1, 30.3, 4, "54% C 2p, 38% H 1s"], [13.5, 31.0, 4, "60% C 2p, 30% H 1s"], [13.8, 30.1, 2, "58% C 2p, 33% H 1s"], [14.3, 31.9, 4, "63% C 2p, 20% H 1s"], [14.5, 30.9, 4, "60% C 2p, 24% H 1s"], [15.6, 28.4, 4, "58% C 2p, 23% H 1s"], [16.0, 28.2, 4, "56% C 2p, 20% H 1s"], [16.4, 27.6, 2, "53% C 2p, 22% H 1s"], [18.8, 37.9, 4, "31% H 1s, 30% C 2p"], [20.8, 36.3, 4, "36% C 2s, 32% H 1s"], [22.8, 40.2, 4, "42% C 2s, 26% H 1s"], [24.3, 37.4, 4, "57% C 2s, 24% H 1s"], [27.3, 46.5, 4, "38% N 2s, 32% C 2s"], [43.6, 46.4, 4, "98% Ta 5p", "DFT's"], [44.2, 45.9, 2, "97% Ta 5p", "DFT's"], [78.1, 36.4, 2, "97% Ta 5s", "DFT's"], [279.8, 435.5, 16, "99% C 1s", "DFT's"], [391.7, 601.4, 4, "100% N 1s", "DFT's"]], "BEB_cross_section_Å²": {"8 eV": 1.87, "10 eV": 3.72, "12 eV": 5.58, "15 eV": 9.49, "20 eV": 17.3, "30 eV": 27.9, "50 eV": 35.8, "70 eV": 36.9, "100 eV": 35.3, "200 eV": 27.4, "500 eV": 15.8, "1000 eV": 9.52}, "its_peak": {"eV": 68, "Å²": 36.9}, "BEB_rate_coefficient_for_Maxwellian_electrons_m³_per_s": {"kT = 2 eV": 4.7e-15, "kT = 3 eV": 1.9e-14, "kT = 5 eV": 7.9e-14, "kT = 10 eV": 3.1e-13}, "agreement": "Its first level, at 5.46 eV, is 3% below ωB97M-V's vertical ionisation energy without its spin–orbit shift. Its peak is 17% above that on Hartree–Fock's levels, and its rate at kT = 3 eV is 56% above theirs."}, "in_ωB97M-V": {"dipole_moment_D": 0.67, "mean_polarisability_Å³": 28.0}, "atoms_in_ωB97X-D3(BJ)_Å": "Ta 0.000 0.000 0.000; C -1.262 -3.162 -2.434; C -1.085 -2.820 -0.956; N -0.074 -1.811 -0.708; C 1.306 -2.130 -1.069; C 1.914 -3.298 -0.296; H -2.093 -3.874 -2.567; H -0.358 -3.627 -2.860; H -1.484 -2.253 -3.015; H -0.858 -3.738 -0.383; H -2.033 -2.433 -0.552; H 1.406 -2.287 -2.158; H 1.926 -1.222 -0.867; H 2.976 -3.428 -0.560; H 1.840 -3.123 0.788; H 1.396 -4.242 -0.525; C -0.598 2.835 2.462; C -0.618 2.456 0.982; N -1.351 1.232 0.670; C -2.785 1.280 0.866; C -3.457 -0.005 0.409; H -1.611 3.055 2.832; H -0.187 2.011 3.064; H 0.020 3.733 2.625; H 0.439 2.317 0.648; H -0.997 3.294 0.367; H -3.021 1.457 1.931; H -3.200 2.142 0.306; H -4.547 0.055 0.552; H -3.082 -0.866 0.986; H -3.256 -0.195 -0.657", "run_times": ["ωB97X-D3(BJ) relaxations of a neutral species, with its vibrations, and its single points in four functionals and with spin–orbit coupling, and its ions at that structure, its Hartree–Fock orbitals and its dipole in small fields, in PySCF (31 atoms): 5,328 s on 16 vCPUs (AMD EPYC).", "ωB97X-D3(BJ) single points of a neutral and its cation, with the neutral's Hartree–Fock orbitals and G0W0 levels, in PySCF (31 atoms): 488 s on 16 vCPUs (AMD EPYC)."]}